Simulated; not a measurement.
{"formula": "BiMnIn2S6", "space_group": "P2_1/m", "property": "band gap", "method": {"name": "HSE06, without phonons or spin–orbit coupling, but for the values that name the coupling", "program": "dft", "known_error": "In our tests on 44 magnetic insulators of 3d metals, HSE06 missed the measured gap, mostly an edge of absorption, by 0.7 eV on average, and was usually too wide."}, "notes": ["Whether the gap is direct is judged in the zone of the magnetic cell, which is twice as large as the crystal's primitive cell and folds its bands.", "That is with the moments along c, and is only an estimate, since a magnet's band edges may be other states in the two methods.", "The remaining notes are on the crystal's structure and ground state.", "r²SCAN+rVV10 can choose the wrong magnetic order, or give one to a crystal that really has none."], "caution": "The crystal's structure or ground state is in some doubt; see the notes after the results.", "values": {"band_gap_eV": 1.26, "gap_type": "indirect", "least_direct_gap_eV": 1.31, "band_gap_with_spin_orbit_eV": 1.25}, "structure": {"cell": {"a": 11.212, "b": 3.866, "c": 12.37, "beta": 115.11}, "sites": [["Bi", "2e", 0.0992, 0.25, 0.3932], ["Mn", "2e", 0.608, 0.25, 0.8933], ["In", "2e", 0.2274, 0.25, 0.7696], ["In", "2e", 0.4603, 0.25, 0.3618], ["S", "2e", -0.0011, 0.25, 0.7709], ["S", "2e", 0.2973, 0.25, 0.1325], ["S", "2e", 0.4299, 0.25, 0.7087], ["S", "2e", 0.6534, 0.25, 0.5748], ["S", "2e", 0.6568, 0.25, 0.0903], ["S", "2e", 0.8666, 0.25, 0.4]], "relaxed_in": "r²SCAN+rVV10", "starting_structure": "a calculated one from the Open Quantum Materials Database"}, "ground_state": {"method": "r²SCAN+rVV10", "program": "dft", "energy_above_hull_meV_per_atom": 84, "band_gap_eV": 0.72, "band_gap_with_spin_orbit_eV": 0.72, "magnetic_order": "antiferromagnetic"}, "notes_on_the_results": {"notes": ["The gap with spin–orbit coupling is HSE06's, less the 0.01 eV that the coupling takes from the gap in r²SCAN+rVV10 on this structure.", "The coupling changes the ground state's gap by at most a third, and on average narrows its direct gaps by under a third of the least one, so the bands are taken not to be inverted by it.", "The remaining notes are on the crystal's structure and ground state.", "The crystal's relaxation moved far from the starting structure.", "The ground state's band edges weren't searched for again with spin–orbit coupling, so its gap with that may be too wide."]}, "run_times": {"this_property": ["HSE06 single point with band energies (40 atoms, 8 k-points, bands at 5 k-points, spin-polarised): 1.9 min on 32 vCPUs (AMD EPYC)."]}}